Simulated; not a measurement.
{"title": "On ScF₃(100) at its fivefold site, Al(CH₃)₃ hands one CH₃ to one Sc atom that has 2 already, and leaves with one of the surface's halogen atoms", "sort": "barrier of a ligand exchange", "process": "A model of a step in thermal atomic layer etching. Materials and reagents are varied systematically, so this pair needn't be a known or workable etch.", "equation": "F* + Al(CH₃)₃ → CH₃* + AlF(CH₃)₂", "notation": "A star marks what is bound to the surface. Each gas is the one written molecule, though some would condense or form dimers, as those of Al and Ga do strongly.", "surface": "ScF₃(100) at its fivefold site. The reacting atom is one of the top Sc atoms, chosen for its low coordination. Before any exchange it has 5 F as neighbours, of which no F is terminal. Only paths that hand the ligand to that atom were searched. It already carries 2 CH₃ in place of as many of the surface's F, in the lowest form that a search with the potential and DFT's relaxations found. A deeper search found a form 0.77 eV lower in r²SCAN+rVV10, from which no path was sought.", "series": [{"series": "On fluorides and fluorinated surfaces, Al(CH₃)₃ hands one CH₃ to a metal atom that has 2 already, and leaves with one of the surface's halogen atoms", "what_changes": "the surface", "here": "ScF₃(100) at its fivefold site"}, {"series": "On ScF₃(100) at its fivefold site, Al(CH₃)₃ hands one CH₃ after another to one Sc atom", "what_changes": "the number that the atom has already", "here": 2}], "method": {"slab": "The slab was cut from the crystal, at r²SCAN+rVV10's lattice, as a stoichiometric and nonpolar one whose ending the learned potential PET-MAD chose. Both its sides were relaxed in r²SCAN+rVV10 before its lowest atoms were held. For this record DFT relaxed all but the 35 held atoms of the slab's 126 (Sc₃₀C₂H₆F₈₈), in a periodic cell of 12.72 by 12.72 Å at 90° (1.62 nm²) that is 27.5 Å high.", "dft": "Plane-wave PAW DFT, with a cutoff of 570 eV (around which the plane waves fade out), the Γ point alone, Gaussian smearing of 0.02 eV and a dipole correction. Each gas is one molecule in a box, at the same cutoff. Structures were converged on r²SCAN+rVV10's own forces, to 0.03 eV/Å unless a doubt says otherwise, by our optimiser, in which a learned potential only chooses the next point. Each energy is then a single point with a search for lower electronic states, magnetic ones included. The values in HSE06-D3(BJ), rev-vdW-DF2, RPBE and ωB97M-V are such single points on r²SCAN+rVV10's structures, and not those methods' own minima or saddles. RPBE has no dispersion term, so can put a state that dispersion binds, as it does a large adsorbed molecule, far too high.", "search": "Paths were searched with the potential PET-MAD (PET-MAD-S 1.6, learned from r²SCAN without spin), with D3(BJ) added. From 48 choices of reacting atoms it relaxed 283 poses with the bonds half made, tried to climb from 4 of them to saddles, and drove the bonds from 78 other starts, and found 2 paths, repeats included. The choices were of these sorts: Al goes to a terminal F that isn't bonded to that Sc atom; Al goes to a bridging F of the same Sc atom; Al goes to a bridging F that isn't bonded to that Sc atom. One of the lowest paths was then tried in DFT. A path, or another reaction altogether, may exist. Where a path's products lie above its saddle, it was ranked mostly by their energy in the potential.", "warnings": "The optimiser's points go through the program's interface for dynamics, which can warn of a trajectory's energy whenever the search jumps to an unrelated structure. A real change of electronic state at a given structure shows against its single point, and is then listed as a doubt."}, "known_errors": ["This sort missed our check against the temperatures at which chlorosilanes begin to exchange Cl for F on fluoride powders, which tests only an order. Over 14 cases, the path's highest point over the free reagent in r²SCAN+rVV10 put 16 of 22 like pairs (73%) in the measured order, where the mark was 75% and chance gives 50%. No other reagent or sort of surface was tested. Si(CH₃)₄, which doesn't react, lay above SiCl₄ on 5 of the 5 fluorides that have both values, where the mark was 5 of 6. No single step's measured barrier was found.", "A search with twice the effort and another seed led DFT to a highest saddle or a product over 0.1 eV lower in 8 of 28 repeated cases (by up to 1.19 eV), and to another sort of outcome in 3. On bare oxides alone, it found a lower one in 4 of 7. A finer k-mesh changed 14 cases' energies by 0.003 eV on average (0.4% of their mean size), and by at most 0.01.", "Molecules and crystals passed our check of the changes between like cases, against measured or tabulated enthalpies, which include the vibrations that these energies lack. r²SCAN+rVV10's mean errors, with their shares of the enthalpies' mean size, were 0.17 eV (5%) for 19 sublimations of halides, 0.10 eV (9%) for 13 gaseous dimers and adducts, 0.31 eV (33%) for 9 gas reactions that each exchange two to four F for Cl (half of it from InF₃ alone) and 0.33 eV (35%) for 4 reactions that form gaseous acetylacetonates. In the first two groups its values mostly lie above the enthalpies. On r²SCAN+rVV10's structures the four shares were 4, 8, 50 and 52% in HSE06-D3(BJ); 11, 10, 39 and 46% in rev-vdW-DF2; 43, 42, 41 and 53% in RPBE; 4, 5, 35 and 24% in ωB97M-V.", "Energies are electronic ones, extrapolated to no smearing, with no zero-point, thermal or entropy terms and no spin–orbit coupling. They hold for this slab and coverage, and the slab's size wasn't varied for this case.", "No deeper bound state was searched for in this case."], "doubts": ["Some of these results are doubtful; see the notes after them."], "reacting_bonds": {"where_the_product's_search_began": "Al goes to a bridging F of the same Sc atom", "bonds_to_form": ["C132–Sc23", "Al127–F97"], "bonds_to_break": ["Al127–C132"], "bonds_free_to_break_or_stay": ["F97–Sc23"]}, "outcome": "No path for this step was found, so the barrier is unknown. The search ended thus: “The search hadn't ended after 540 DFT calculations.” The product is the lowest that a separate search with the potential found, relaxed by DFT.", "values": [{"quantity": "barrier", "definition": "No path was found.", "eV": null}, {"quantity": "adsorption energy", "definition": "The energy of the adsorbed complex less that of the reactants apart. It's negative where the gas binds. That state is a chemically bound adduct, with Al127–F111 formed. Only places near the reacting sites were searched.", "eV": {"r²SCAN+rVV10": -2.04, "HSE06-D3(BJ)": -1.88, "rev-vdW-DF2": -1.57, "RPBE": -0.43, "ωB97M-V": -1.98}, "agreement": "The slab's 4 methods with dispersion agree on the sign, and span 0.47 eV, or 23% of r²SCAN+rVV10's value. RPBE, without dispersion, has the same sign as r²SCAN+rVV10."}, {"quantity": "reaction energy", "definition": "The energy of the products apart less that of the reactants apart. It's negative where the step releases energy.", "eV": {"r²SCAN+rVV10": 0.74, "HSE06-D3(BJ)": 0.9, "rev-vdW-DF2": 0.87, "RPBE": 1.34, "ωB97M-V": 0.74}, "agreement": "The slab's 4 methods with dispersion agree on the sign, and span 0.16 eV, or 22% of r²SCAN+rVV10's value. RPBE, without dispersion, has the same sign as r²SCAN+rVV10."}, {"quantity": "reaction energy once the surface has settled", "definition": "The same equation's energy, with the surface after in the lowest form that a separate search found for the ligand on that atom. It was relaxed by DFT, at a cutoff of 570 eV throughout, and no path to it was calculated. This record's doubts don't cover that form. It counts from the lower form of the starting surface, and not from the path's own. With 3 CH₃, a form with a ligand on a neighbouring atom may lie lower.", "eV": {"r²SCAN+rVV10": 1.09, "rev-vdW-DF2": 1.18, "HSE06-D3(BJ)": 1.22, "ωB97M-V": 1.1}}], "states": {"about": "All of these are r²SCAN+rVV10's, unless a key names another method. An atom's number is its place in the cell, and a bonded neighbour is any atom within about 1.3 times the sum of the covalent radii, which at a saddle can be a mere contact. Energies count from the surface before the step, with any arriving gas far away. Stiff vibrations are the harmonic ones above 1300 cm⁻¹, of the atoms around the reacting bonds alone. A slab's gap and edges are those of the whole thin slab at its k-points, surface states and underside included, so they aren't the material's own. Where a molecule has no bound empty level, its LUMO is a state of its box. The dipole is the whole cell's, and is positive where its positive end is on top.", "in_order": [{"state": "the surface before the step", "is": "a minimum", "lengths_Å": {"F97–Sc23": 2.04}, "bonded_neighbours_Å": {"Sc23": "F98 2.00, F97 2.04, F92 2.05, F70 2.22, C123 2.17, C119 2.58", "F97": "Sc26 2.00, Sc23 2.04"}, "bader_charges_e": {"Sc23": 2.11, "F97": -0.78}, "gap_eV": {"r²SCAN+rVV10": 2.14, "HSE06-D3(BJ)": 3.39}, "band_edges_from_the_vacuum_eV": {"r²SCAN+rVV10": {"highest_filled": -5.98, "lowest_empty": -3.85}, "HSE06-D3(BJ)": {"highest_filled": -6.62, "lowest_empty": -3.23}}, "dipole_e_Å": 0.24}, {"state": "the arriving gas", "is": "a molecule of AlC₃H₉", "lengths_Å": {"Al127–C132": 1.95}, "stiff_vibrations_per_cm": [1442, 1447, 3005, 3070, 3099], "bonded_neighbours_Å": {"Al127": "C128 1.95, C132 1.95, C136 1.95", "C132": "H134 1.09, H133 1.09, H135 1.10, Al127 1.95"}, "bader_charges_e": {"Al127": 2.35, "C132": -0.75}, "homo_lumo_gap_eV": {"r²SCAN+rVV10": 5.76, "HSE06-D3(BJ)": 6.42}}, {"state": "the adsorbed complex", "is": "a minimum off the path, the lowest that was found with the gas whole, which may lie at another site", "energy_eV": -2.04, "lengths_Å": {"Al127–C132": 2.02, "Al127–F111": 1.83, "C128–Sc25": 2.65}, "stiff_vibrations_per_cm": [1456, 1465, 2978, 3090, 3115], "bonded_neighbours_Å": {"Sc25": "F100 1.97, F76 1.97, F101 2.01, F102 2.04, F96 2.07, H131 2.23, C128 2.65", "F111": "Al127 1.83, Sc26 2.00", "Al127": "F111 1.83, C136 1.94, C132 2.02, C128 2.03", "C128": "H129 1.09, H131 1.09, H130 1.10, Al127 2.03, Sc25 2.65", "C132": "H134 1.09, H135 1.10, H133 1.10, Al127 2.02, Sc29 2.74"}, "bader_charges_e": {"Sc25": 2.25, "F111": -0.84, "Al127": 2.43, "C128": -0.69, "C132": -0.68, "sum over the atoms from the gas": 0.17}, "gap_eV": {"r²SCAN+rVV10": 2.3, "HSE06-D3(BJ)": 3.56}, "dipole_e_Å": 0.48, "other_bonds_since_the_reactants": "Sc25–C128, Sc25–H131, Sc29–C132 and F111–Al127 formed"}, {"state": "the surface after the step", "is": "a minimum", "lengths_Å": {"C132–Sc23": 2.52}, "stiff_vibrations_per_cm": [1414, 1428, 3009, 3132, 3150], "bonded_neighbours_Å": {"Sc23": "F98 2.00, F92 2.02, F70 2.23, C123 2.17, C132 2.52, C119 2.57, H121 2.28", "C132": "H133 1.09, H135 1.09, H134 1.09, Sc26 2.28, Sc23 2.52"}, "bader_charges_e": {"Sc23": 2.06, "C132": -0.55}, "gap_eV": {"r²SCAN+rVV10": 2.46, "HSE06-D3(BJ)": 3.73}, "band_edges_from_the_vacuum_eV": {"r²SCAN+rVV10": {"highest_filled": -5.9, "lowest_empty": -3.44}, "HSE06-D3(BJ)": {"highest_filled": -6.53, "lowest_empty": -2.8}}, "dipole_e_Å": 0.6, "other_bonds_since_the_reactants": "Sc26–C132 and Sc29–F111 formed"}, {"state": "the leaving gas", "is": "a molecule of AlC₂H₆F", "lengths_Å": {"Al127–F97": 1.66}, "bonded_neighbours_Å": {"F97": "Al127 1.66", "Al127": "F97 1.66, C128 1.94, C136 1.94"}, "bader_charges_e": {"F97": -0.89, "Al127": 2.41}, "homo_lumo_gap_eV": {"r²SCAN+rVV10": 6.16, "HSE06-D3(BJ)": 6.67}}]}, "structures": {"about": "Positions in Å of the reacting groups and the atoms that hold them, with the vacuum along +z. The minima and saddles are r²SCAN+rVV10's. The slab is periodic in its plane, so two bonded atoms may be printed a cell apart.", "the surface before the step": "Sc23 8.86 0.97 16.19; Sc26 5.13 2.52 16.35; F70 8.88 1.50 14.03; F92 10.84 0.62 15.81; F97 6.97 1.75 16.18; F98 8.19 -0.82 15.62; C119 9.52 3.39 16.78; H121 9.13 3.23 15.76; C123 9.07 0.45 18.29", "the surface after the step": "Sc23 9.04 0.98 16.23; Sc26 4.68 2.75 16.05; F70 8.79 1.50 14.08; F92 10.97 0.73 15.69; F98 8.33 -0.78 15.64; C119 9.79 3.37 16.82; H121 9.52 3.16 15.77; C123 9.34 0.27 18.27; C132 6.73 1.91 16.61; H133 7.08 2.02 17.63; H134 7.27 2.52 15.88; H135 6.62 0.87 16.31"}, "notes_on_the_results": {"doubts": ["The given product leaves the surface 0.42 eV above its lowest form, so its reaction energy, and any rise to its products, overstate what the exchange has to cost from this start."]}, "run_times": ["search for low forms with the learned potential PET-MAD and D3(BJ), 6 runs (116 to 129 atoms): 1,060 to 2,608 s each on 16 vCPUs (AMD EPYC, Intel Xeon).", "r²SCAN+rVV10 relaxation, with the learned potential PET-MAD choosing the steps, 18 runs (120 to 139 atoms): 66 to 518 s each on 16 vCPUs (AMD EPYC, AMD EPYC 9755, Intel Xeon, Intel Xeon 6975P-C, Intel Xeon Platinum 8488C).", "r²SCAN+rVV10 single point, with a search for lower electronic states, 18 runs (120 to 139 atoms): 88 to 336 s each on 16 vCPUs (AMD EPYC, AMD EPYC 9755, Intel Xeon, Intel Xeon 6975P-C).", "search for a molecule's low forms with the learned potential OrbMol-v2, 2 runs (10 to 13 atoms): 18 s each on 8 vCPUs (AMD EPYC).", "search for the step's paths with the learned potential PET-MAD and D3(BJ), 2 runs (139 atoms): 15,423 to 23,884 s each on 16 vCPUs (AMD EPYC).", "search for the lowest product with the learned potential PET-MAD and D3(BJ) (139 atoms): 462 s on 16 vCPUs (Intel Xeon).", "r²SCAN+rVV10 relaxation of a molecule in the DFT code, with the learned potential PET-MAD choosing the steps, 3 runs (10 to 13 atoms): 21 to 46 s each on 8 vCPUs (AMD EPYC).", "r²SCAN+rVV10 single point of a molecule in the DFT code, with a search for lower electronic states, 5 runs (10 to 13 atoms): 26 to 60 s each on 8 vCPUs (AMD EPYC, AMD EPYC 9755).", "rev-vdW-DF2 single point of a molecule in the DFT code, with a search for lower electronic states, 4 runs (10 to 13 atoms): 19 to 33 s each on 8 vCPUs (AMD EPYC, AMD EPYC 9755).", "RPBE single point of a molecule in the DFT code, with a search for lower electronic states, 4 runs (10 to 13 atoms): 11 to 19 s each on 8 vCPUs (AMD EPYC, AMD EPYC 9755).", "HSE06-D3(BJ) single point of a molecule in the DFT code, with a search for lower electronic states, 4 runs (10 to 13 atoms): 29 to 46 s each on 8 vCPUs (AMD EPYC, AMD EPYC 9755).", "ωB97M-V single point of a molecule in the DFT code, with a search for lower electronic states, 2 runs (10 to 13 atoms): 91 to 118 s each on 8 vCPUs (AMD EPYC, AMD EPYC 9755).", "rev-vdW-DF2 single point, with a search for lower electronic states, 8 runs (120 to 139 atoms): 55 to 161 s each on 16 vCPUs (AMD EPYC, AMD EPYC 9755, Intel Xeon, Intel Xeon 6975P-C, Intel Xeon Platinum 8488C).", "RPBE single point, with a search for lower electronic states, 8 runs (120 to 139 atoms): 38 to 116 s each on 16 vCPUs (AMD EPYC, AMD EPYC 9755, Intel Xeon 6975P-C).", "HSE06-D3(BJ) single point, with a search for lower electronic states, 8 runs (120 to 139 atoms): 20 to 47 s each on one H100.", "ωB97M-V single point, with a search for lower electronic states, 7 runs (126 to 139 atoms): 44 to 60 s each on one H100.", "r²SCAN+rVV10 force constants by finite differences in the DFT code, 5 runs (126 to 139 atoms): 454 to 1,970 s each on 16 vCPUs (AMD EPYC, Intel Xeon, Intel Xeon 6975P-C).", "r²SCAN+rVV10 force constants by finite differences in the DFT code, 2 runs (10 to 13 atoms): 204 to 297 s each on 8 vCPUs (AMD EPYC, AMD EPYC 9755).", "r²SCAN+rVV10 search for saddles and their ends in the DFT code, with the learned potential PET-MAD choosing the steps (139 atoms): 23,934 s on 16 vCPUs (Intel Xeon Platinum 8375C).", "search for low forms with the learned potential PET-MAD and D3(BJ), 2 runs (116 to 120 atoms): 1,873 to 3,007 s each on 32 vCPUs (AMD EPYC).", "ωB97M-V single point, with a search for lower electronic states (120 atoms): 54 s on one H200.", "r²SCAN+rVV10 relaxation of a molecule in the DFT code, with the learned potential OrbMol-v2 choosing the steps, 2 runs (10 to 13 atoms): 20 to 28 s each on 16 vCPUs (AMD EPYC).", "a run of the DFT code that needed more memory, 2 runs (10 to 13 atoms): 31 to 49 s each on 8 vCPUs (AMD EPYC).", "ωB97M-V single point of a molecule in the DFT code, with a search for lower electronic states, 2 runs (10 to 13 atoms): 19 s each on one H200."]}